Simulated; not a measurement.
{"formula": "MnS", "space_group": "F-43m", "property": "the electronic and static permittivities, Born charges and optical vibrations at Γ", "method": {"name": "the dielectric response, starting from the crystal as relaxed in r²SCANh", "program": "our DFT code", "run_in": "r²SCAN, with HSE06's ε∞", "as_run": ["A magnet's response isn't set up here in r²SCANh, so the crystal was relaxed again in r²SCAN. Its cell is then 2.3% smaller, and its gap on the k-mesh is 2.08 eV."], "in_general": "Perturbation theory gives the electronic permittivity and, except in most magnets, the Born charges. Where it can't take the ground state's functional, another stands in. Harmonic vibrations give the ions' part. Against measurements, r²SCAN's electronic permittivity was typically 5% off (HSE06's 2%), at worst 31% high or 66% low, and the top frequency 3%. Across 120 crystals, r²SCAN's static permittivity was typically 4% off below 20, and 21% above. Our DFT code gives the electrons' response and force constants. A repeat uses VASP. Our own scripts take slopes where runs give only forces or Berry phases, impose symmetry and sum rules, find the modes, and apply Gonze and Lee's formulas."}, "caution": "Some of these results are doubtful; see the notes after them.", "values": {"electronic_permittivity": "5.07 (in HSE06, on the structure from r²SCAN)", "static_permittivity": 7.6, "refractive_index": "2.252 (in HSE06, on the structure from r²SCAN)", "birefringence": "0 (in HSE06, on the structure from r²SCAN)", "lowest_optical_vibration_at_Γ_in_cm⁻¹": "286 (in r²SCAN)", "highest_vibration_at_Γ_without_the_longitudinal_shift_in_cm⁻¹": "286 (in r²SCAN)", "highest_vibration_at_Γ_with_the_longitudinal_shift_in_cm⁻¹": 349}, "structure": {"cell": {"a": 5.585}, "sites": [["Mn", "4a", 0, 0, 0], ["S", "4c", 0.25, 0.25, 0.25]], "relaxed_in": "r²SCANh", "starting_structure": "a measured one from the Crystallography Open Database"}, "notes_on_the_results": {"notes": ["A magnet's response isn't set up here in r²SCANh, so the crystal was relaxed again in r²SCAN. Its cell is then 2.3% smaller, and its gap on the k-mesh is 2.08 eV.", "Our DFT code calculated the vibrations at Γ and the Born charges in r²SCAN, from the forces and the Berry phases with atoms moved, for the relaxed crystal, in its magnetic order and averaged over that order's domains. Perturbation theory here doesn't take that functional with spin, so the electronic permittivity is HSE06's, on the same structure. The field's k-mesh was a little too coarse. So the response is corrected by half of the change that PBEsol+U shows from that mesh to a converged one, since HSE06's electronic permittivity changed by about that share in our tests. Uncorrected, its mean is 5.01. In our tests HSE06's electronic permittivity was 5% below the measured one in MnO, and 7 to 25% below PBEsol+U's in four oxides.", "Electronic permittivity ε∞, with the ions held: 5.07. Well below the gap and above the vibrations, the mean gives a refractive index of 2.252.", "Born charges in e, as means over directions: Mn +1.90, S −1.90.", "Static permittivity, with the ions free and the cell held: 7.59. The ions' part comes from the vibration at 286 cm⁻¹, whose kinetic energy is 63% S and 37% Mn.", "Optical vibrations at Γ, without the longitudinal shift, in cm⁻¹: 286* (×3). Those marked * are infrared-active. With the field that a long polar wave brings, the highest frequency in any direction is 349 cm⁻¹.", "For comparison, the crystal was relaxed again and calculated wholly in PBEsol, with a U of 3.9 eV on Mn. Its volume there is 3.5% larger. That gives a mean electronic permittivity of 5.39 and a static one of 7.85, with the lowest vibration at 284 cm⁻¹."], "on_the_method": {"caveats": ["Our DFT code calculated the vibrations at Γ and the Born charges in r²SCAN, from the forces and the Berry phases with atoms moved, for the relaxed crystal, in its magnetic order and averaged over that order's domains. Perturbation theory here doesn't take that functional with spin, so the electronic permittivity is HSE06's, on the same structure. The field's k-mesh was a little too coarse. So the response is corrected by half of the change that PBEsol+U shows from that mesh to a converged one, since HSE06's electronic permittivity changed by about that share in our tests. Uncorrected, its mean is 5.01. In our tests HSE06's electronic permittivity was 5% below the measured one in MnO, and 7 to 25% below PBEsol+U's in four oxides."]}}, "run_times": {"this_calculation": ["Our DFT code, r²SCAN single point, 2 runs (8 atoms, spin-polarised): 20 s (75 k-points) and 22 s (245 k-points) on 4 vCPUs (AMD EPYC).", "Our DFT code, r²SCAN relaxation (8 atoms, 75 k-points, spin-polarised, 4 steps): 64 s on 4 vCPUs (AMD EPYC).", "Our DFT code, r²SCAN single point with band energies (8 atoms, 245 k-points, bands at 62 k-points, spin-polarised): 22 s on 16 vCPUs (Intel Xeon).", "Our DFT code, r²SCAN single point with band energies (8 atoms, 245 k-points, bands at 11 k-points, spin-polarised): 30 s on 4 vCPUs (AMD EPYC).", "Our DFT code, r²SCAN finite-difference Γ-point phonons with their ground state (8 atoms, 5×5×5 k-mesh, spin-polarised): 2.2 min on 16 vCPUs (Intel Xeon).", "Our DFT code, r²SCAN single point with Berry-phase polarisation, 2 runs (8 atoms, 6×6×6 k-mesh, spin-polarised): 44 to 78 s each on 4 vCPUs (AMD EPYC).", "Our DFT code, r²SCAN single point with Berry-phase polarisation, 3 runs (8 atoms, 6×6×6 k-mesh, spin-polarised): 30 to 44 s each on 16 vCPUs (AMD EPYC), summing to 1.8 min.", "Our DFT code, HSE06 single point (8 atoms, 32 k-points, spin-polarised): 37 s on 16 vCPUs (AMD EPYC).", "Our DFT code, HSE06 DFPT permittivity and Born charges with their ground state (8 atoms, 32 k-points, spin-polarised): 8.7 min on 16 vCPUs (AMD EPYC).", "Our DFT code, PBEsol+U single point, 3 runs (8 atoms, spin-polarised): from 5 s (75 k-points) to 14 s (245 k-points) on 4 vCPUs (AMD EPYC), summing to 31 s.", "Our DFT code, PBEsol+U single point with band energies, 4 runs (8 atoms, 245 k-points, spin-polarised): from 15 s (bands at 3 k-points) to 27 s (bands at 61 k-points) on 4 vCPUs (AMD EPYC), summing to 80 s.", "Our DFT code, PBEsol+U DFPT permittivity and Born charges with their ground state (8 atoms, 32 k-points, spin-polarised): 49 s on 4 vCPUs (AMD EPYC).", "Our DFT code, PBEsol+U DFPT permittivity and Born charges with their ground state (8 atoms, 5×5×5 k-mesh, 6×6×6 k-mesh for the field's response in a reduced basis, spin-polarised): 1.8 min on 16 vCPUs (AMD EPYC).", "Our DFT code, PBEsol+U relaxation (8 atoms, 75 k-points, spin-polarised, 5 steps): 22 s on 4 vCPUs (AMD EPYC).", "Our DFT code, PBEsol+U DFPT Γ-point phonons, permittivity and Born charges with their ground state (8 atoms, 75 k-points, 144-point k-mesh for the field's response in a reduced basis, spin-polarised): 2.6 min on 16 vCPUs (AMD EPYC).", "Together these used 5.3 vCPU-hours."]}}